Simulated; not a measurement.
{"fragment": "IrCp(CO)", "formula": "IrC6H5O", "abbreviations": {"Cp": "cyclopentadienyl, C5H5"}, "face": "IrAl(110)", "about": "Part of a network of reactions for the thermal atomic layer deposition of IrAl on itself. The slab was cut from the crystal at rev-vdW-DF2's lattice (a = 3.006 Å), and is 6.5 Å thick, with its lowest 50% of atoms held and Al and Ir outermost. In rev-vdW-DF2 it had the lowest surface energy, by only 1 to 3%, of 8 endings of 5 low-index faces that aren't polar, each in its smallest cell, at chemical potentials midway between those of the film's equilibria with its two neighbouring solids. In rev-vdW-DF2's tests of this slab with Cl, CO and an adatom, a finer k-mesh than the energies' moved an energy of adsorption by up to 0.04 eV (2.2%), a wider cell (where the site was the same) by 0.02 eV (1.0%), and more held layers by 0.08 eV (4.1%), where the percentages are of those energies' mean size.", "method": "Plane-wave PAW DFT. rev-vdW-DF2 made the structures and vibrations, from starts that learned potentials proposed, and r²SCAN+rVV10, optB88-vdW and RPBE are single points on those structures. optB88-vdW is close kin to rev-vdW-DF2, so their agreement shows little, and RPBE has no dispersion, so it binds large fragments too weakly. A star marks what is adsorbed. Each fragment is alone in its cell on a clean face, where a film that grows is crowded and rough. Energies are electronic, with no zero-point energy unless they say so. The slab is Al32Ir32, with its lowest 32 atoms held, in a cell of 1.02 nm² by 25 Å, with a dipole correction. Its k-mesh is 2×2 shifted for structures and 3×3 for energies, which are extrapolated from a Gaussian smearing of 0.2 eV. Each energy had a search for lower electronic states. rev-vdW-DF2's also tested for a magnet, and the other methods have spin only where it found one. Free molecules and solids were relaxed in rev-vdW-DF2 too, in cells and meshes of their own, and each method has one cutoff for them and the slab. Atoms count as bonded within 1.22 times the sum of their covalent radii plus 0.1 Å, and hollows of different stacking aren't told apart. Wavenumbers are with the slab held still, so by the reduced mass the stretch of a bond to one of its atoms is too low, by up to about half where that atom is much the lighter.", "search": "The learned potential PET-MAD relaxed 112 starts, which were made by docking it at random sites. It then tried 96 changes to the lowest. Another learned potential relaxed 144 more starts. DFT relaxed 5 of the proposed structures.", "known_errors": ["Against 9 binding energies of H, O and small molecules on Ru, Rh and Ir, derived from measurements, the mean absolute error was 0.33 eV (29% of the mean size) in rev-vdW-DF2, 0.49 (43%) in r²SCAN+rVV10, 0.33 (29%) in optB88-vdW and 0.29 (25%) in RPBE. In rev-vdW-DF2, all of them were too strong. RPBE's error is mostly that of NH₃ and two alkanes, which it binds too weakly or not at all. In rev-vdW-DF2, 7 differences between them of over 0.2 eV (0.61 on average) were 25% off, and 100% had the right sign. So rev-vdW-DF2 missed our pass mark (0.2 eV and 25%, with differences under 50% off and 85% right in sign). Trends between faces are barely tested. No measured case had a halogen, a precursor or a large ligand, or was on Mo or a compound.", "In all 26 whole reactions that were checked against tabulated enthalpies (of metal halides, carbonyls and RuO₄), all four methods put the way from the gaseous precursor to the film too far uphill, by a mean 1.6 to 1.9 eV a molecule (47% to 57% of the mean size). Their spread doesn't show this error, and how it's shared among the steps is unknown.", "A random 75 early fragments were searched again, about three times as hard and from another seed. In rev-vdW-DF2 that found a state over 0.1 eV lower (3% of a mean formation energy) in 6 of them, by at most 0.8 eV. The larger ones among them had had about 50 to 65 starts on PET-MAD, where later ones have 112."], "first_starts_that_became_something_else_on_PET-MAD": {"Ir(cyclo[CCHCHCHCH])(CO)* + H*": 1}, "formation_energy_eV": {"reaction": "Ir(solid) + 6 CH4(g) + H2O(g) → IrCp(CO)* + 10.5 H2(g)", "rev-vdW-DF2": 6.3, "r²SCAN+rVV10": 7.01, "optB88-vdW": 6.2, "RPBE": 7.88, "range": "1.68 eV, 25% of their mean size (0.81 eV without RPBE)", "signs": "agree"}, "in_rev-vdW-DF2": {"bonded": "Ir to 2 Al and 2 Ir; C to 1 Ir", "bonds_to_the_slab_Å": {"Ir1–Al(s)": [2.49, 2.49], "Ir1–Ir(s)": [2.81, 2.98], "C12–Ir(s)": [1.99]}, "own_bonds_Å": {"Ir1–C2": 2.3, "Ir1–C4": 2.26, "C2–C4": 1.44, "Ir1–C6": 2.28, "C4–C6": 1.44, "Ir1–C8": 2.28, "C6–C8": 1.42, "Ir1–C10": 2.28, "C2–C10": 1.42, "C8–C10": 1.45, "Ir1–C12": 2.08, "C12–O13": 1.19}, "bader_charge_e": -0.88, "bader_charges_e": {"Ir1": -0.57, "C2": -0.07, "C4": -0.1, "C6": -0.07, "C8": -0.07, "C10": -0.07, "C12": 0.78, "O13": -1.13}, "work_function_eV": {"clean": 5.22, "with_it": 4.35}, "d_band_centre_of_the_bonded_atoms_when_clean_eV": -1.69, "largest_move_of_a_slab_atom_Å": 0.17, "wavenumbers_cm-1": "34 53 61 67 104 107 125 237 249 281 316 391 460 510 538 560 790 797 807 808 824 881 892 972 999 1037 1039 1098 1242 1323 1329 1388 1415 1760 3140 3144 3153 3155 3164", "poses_and_their_eV_above_it_on_the_structures_mesh": [["Ir to 2 Al and 2 Ir; C to 1 Ir", 0.0], ["Ir to 2 Al and 2 Ir; C to 1 Ir (×3)", 0.02], ["Ir to 2 Al and 2 Ir; C to 1 Ir (×2); C to 1 Al and 1 Ir", 0.06], ["Ir to 1 Al and 2 Ir; C to 1 Ir", 0.32]], "structure_Å": "Ir1 0.00 0.00 1.82; C2 0.20 -1.61 3.45; H3 -0.18 -2.62 3.32; C4 1.51 -1.15 3.05; H5 2.29 -1.77 2.62; C6 1.63 0.24 3.40; H7 2.51 0.86 3.23; C8 0.39 0.65 3.97; H9 0.14 1.65 4.31; C10 -0.49 -0.50 3.99; H11 -1.52 -0.49 4.35; C12 -1.68 1.23 1.88; O13 -2.27 1.69 2.80; Al(s) -0.88 -1.43 -0.02; Al(s) 1.05 1.30 -0.02; Ir(s) -1.68 1.18 -0.11; Ir(s) 1.77 -1.25 -0.23"}, "run_times": ["a search for a fragment's poses with the learned potential PET-MAD (77 atoms): 595 s on 16 vCPUs (AMD EPYC).", "relaxations with a learned potential, and not DFT (77 atoms): 23 s on one shared H100.", "rev-vdW-DF2 relaxation of a slab, 6 runs (64 to 77 atoms): 18 to 738 s each on 16 vCPUs (AMD EPYC, Intel Xeon).", "rev-vdW-DF2 single point on a slab, with a search for lower electronic states, 4 runs (64 to 77 atoms): 13 to 283 s each on 16 vCPUs (AMD EPYC).", "r²SCAN+rVV10 single point on a slab, with a search for lower electronic states, 2 runs (64 to 77 atoms): 79 to 96 s each on 16 vCPUs (AMD EPYC).", "optB88-vdW single point on a slab, with a search for lower electronic states, 2 runs (64 to 77 atoms): 30 to 49 s each on 16 vCPUs (AMD EPYC).", "RPBE single point on a slab, with a search for lower electronic states, 2 runs (64 to 77 atoms): 19 to 31 s each on 16 vCPUs (AMD EPYC).", "rev-vdW-DF2 force constants of an adsorbate by finite differences in the DFT code, 3 runs (77 atoms): 255 to 335 s each on 16 vCPUs (AMD EPYC)."]}